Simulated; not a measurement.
{"title": "A matched pair for the selective deposition of HfO₂: HfCl₄, with benzaldehyde as the inhibitor, on Cu(111) and on SiO₂", "precursor": "HfCl₄ [hafnium tetrachloride]", "inhibitor": "benzaldehyde", "series": ["Selective deposition: HfCl₄ [hafnium tetrachloride], after each inhibitor, on two surfaces. The first is bare Cu(111), and the second is amorphous SiO₂ with 4.1 OH per nm²"], "method": "Plane-wave PAW DFT, on periodic slabs. Learned potentials quenched any glass and proposed the poses and paths, and r²SCAN+rVV10 refined the lowest, so it gives the structures, bond lengths and charges. The other functionals' energies are single points on those structures, with hybrids only where the slab has a gap. A lower pose or path may exist, and only a few sorts of first reaction were searched. On a layer those were up to three sorts at what is left of the surface, and one attack on the inhibitor.", "known_errors": "Such calculations failed our test of whether they predict a measured selectivity. A kinetic rule, which we fixed beforehand, turned their energies into a call of growth on one surface, on the other, or with no selectivity. It was right for 22 of 50 published cases (44%), where always saying “no selectivity” is right for 25. Of the 25 selective cases it got 6 and had 3 backwards, and it called 9 of the other 25 selective. Where all the functionals agreed it was right for 19 of 38. On 24 further cases it got 11, as does that same guess. This tests the slabs, the energies and that rule together, and says nothing of any one energy's accuracy. The simpler comparisons of rates that are given here weren't tested themselves, and neither they nor the methods' agreement should be read as a forecast of whether or where a film grows. Each surface is one small, ideal patch, which is taken to stay as it is. A rate is that of the most reactive site that was found, however scarce, so a face with few such sites can seem as reactive as one with many. Steps, grain boundaries, dirt, later reactions, the precursor's decomposition in the gas and the growth of nuclei are left out, so a ratio of first steps' rates isn't a film's selectivity. This method's transition states missed our check against measurements: r²SCAN+rVV10 put 18 of 19, mostly of small molecules on silicon and metals, lower against the gas than experiments do, and was off by 0.38 eV on average (76% of their mean size, or 3.7 decades in a rate at 250 °C), and rev-vdW-DF2 by 0.30 eV (59%). A second check judged r²SCAN+rVV10's mean errors by pass marks that we fixed beforehand. Its measurements are mostly of small molecules, and its desorptions mostly of weakly bound ones, near 200 K. The 55 free-energy barriers to desorption from metals were 22% off, mostly too high, which passes, but is no better than guessing one value for all (rev-vdW-DF2 was 30% off, mostly too low, and misses). Without Au and Ag r²SCAN+rVV10's error is 32%, which would miss. The 31 on bare oxides and graphite were 18% off, which passes (rev-vdW-DF2 was 29% off, and misses). The 20 prefactors of desorption were 1.5 decades off, mostly too high, which only just passes, but is no better than guessing one value for all. The 16 free-energy barriers to a first reaction on metals were 26% off, mostly too low, which misses (rev-vdW-DF2 was 26% off, mostly too low, and misses). The 14 free-energy barriers to a layer's decomposition on metals were 51% off, mostly too high, which misses, and is no better than guessing one value for all (rev-vdW-DF2 was 50% off, and misses). The worst was four times too high, in a perfect layer that left its fragments no free site, and 3 more layers gave no value. The 10 chances that a precursor reacts at a collision were 4.2 decades off, too high in 8, which misses, and is no better than guessing one value for all (rev-vdW-DF2 was 4.0 decades off, too high in 8, and misses). About half of those references are our estimates from the dose that saturates a face, whereas the calculation is for its best site. The 12 chances that H₂ or CH₄ reacts at a collision with a metal were 1.6 decades off, too high in 12, which passes (rev-vdW-DF2 was 1.0 decades off, too high in 10, and passes). The 43 full layers' densities were 27% off, which misses. On metals the outcome was right for 42 of 43 molecules that react on heating, and 18 of 27 that leave whole, which misses. Another 5 of its slowest cases hadn't ended. No rate was checked for a precursor of Mo, Ru or Hf, on a native oxide, or for any precursor on a layer. The SiO₂ slab isn't in its lowest form. The values here count from the slab as it was prepared, unless they say otherwise.", "definitions": "Energies are electronic ones, in eV, with no zero-point term. A binding energy, a top and a reaction energy count from the surface and the molecule apart, and are negative where they lie lower. A reaction's top is its highest saddle, or what stands in for one, and its products may lie higher still. Its barrier is that top above the whole molecule's bound state, as it's given. No barrier was searched between that state and the gas or a path's start, so the desorption barrier is taken as the binding's size. A reaction's values are those of the site where its path was followed, and its product may lie lower at another. A table of the fastest reaction's rates takes each method's own fastest at each temperature. But on a layer each reaction's way in from the gas was followed too, and gives the top where it's the harder step. A star marks what is bound to the surface, and ·H a molecule or ligand that has taken up a hydrogen.", "rates": {"about": "Rates are by transition-state theory, from each named method's energies on r²SCAN+rVV10's structures, with a value for each temperature. The spread is the range of the methods' logarithms. rev-vdW-DF2 and optB88-vdW are close kin, so their agreement shows little. Gases are ideal, with their translation, rigid rotation, symmetry number and spin. Calculated vibrations are r²SCAN+rVV10's harmonic ones, of the whole molecule and of the surface's light atoms that it engages. A small imaginary one counts as real, and any under 50 cm⁻¹ is raised to that. Every site is taken to cover 0.2 nm², to match the calculated one, to ignore its neighbours and to trap each molecule that strikes it while it's empty. Desorption follows from that by detailed balance. “At once” marks a constant over kT/h, about 10¹³ s⁻¹, where this theory fails and no spread is given. A reaction's rate is how fast an unreacted site is converted for good, if that were its only reaction. A product can fall back until its by-product leaves, or until a further step uses it up, which is assumed to take a second. Only the time that a site spends unreacted is counted, so a rate can exceed that step's. An H atom that splits off an arriving molecule on a metal is assumed not to return. The rate includes the wait for a molecule, so it can't exceed the collisions, and methods that all reach that limit may still differ on the barrier. Tunnelling, other conformers and a weakly bound molecule's free gliding are left out, so the spread isn't the whole error. These are single steps on an ideal face, and not rates of growth.", "celsius": [150, 250, 350], "pressures_Pa": {"precursor": 10, "inhibitor": 100}}, "surfaces": {"Cu(111)": {"is": "bare Cu(111)", "work_function_eV": {"r²SCAN+rVV10": 4.93}}, "SiO₂": {"is": "amorphous SiO₂ with 4.1 OH per nm²", "note": "This is one patch of 1.5 nm² of one glass, whose sites differ from each other and from other patches'. It has strained small rings, and hollows about 5 Å deep.", "slab's_band_edges_from_the_vacuum_eV": {"r²SCAN+rVV10": {"highest_filled": -8.15, "lowest_empty": -1.93}, "HSE06-D3(BJ)": {"highest_filled": -9.09, "lowest_empty": -1.75}}}}, "precursor_on_the_clean_surfaces": {"Cu(111)": {"cell": "0.88 nm², 64 atoms before the gas, 4×4 k-points and 510 eV", "whole_molecule": {"held_by": "4 bonds between its Hf and the face's Cu and 3 bonds between its Cl and the face's Cu", "shortest_distances_Å": {"its Hf to the face's Cu": 2.51, "its Cl to the face's Cu": 2.43}, "its_most_stretched_bond": "Hf–Cl, by 8%", "bader_charge_of_the_bound_molecule_e": -0.3, "binding_energy_eV": {"r²SCAN+rVV10": -1.24, "rev-vdW-DF2": -0.72, "optB88-vdW": -0.78, "spread": "0.52 eV (42%)"}, "vibrations": "calculated", "desorption": {"log10_prefactor_per_second_at_250_C": 16.5, "log10_rate_constant_per_second": {"r²SCAN+rVV10": [3.0, 5.6, 7.4], "rev-vdW-DF2": [9.2, 10.6, 11.6], "optB88-vdW": [8.5, 10.1, 11.1], "spread": [6.2, 5.0, 4.2]}}}, "fastest_reaction_by_r²SCAN+rVV10_at_250_C": {"equation": "HfCl₄ → HfCl₃* + Cl*", "doubts": ["Some of these results are doubtful; see the notes after them."], "sort": "scission of its Hf–Cl bond", "lengths_at_its_top_Å": {"Hf–Cl, parting": 2.95}, "bader_charge_of_the_gas's_atoms_at_its_end_e": -0.21, "barrier_eV": {"r²SCAN+rVV10": 0.13, "rev-vdW-DF2": 0.08, "optB88-vdW": 0.08, "spread": "0.05 eV (38%)"}, "top_eV": {"r²SCAN+rVV10": -1.11, "rev-vdW-DF2": -0.64, "optB88-vdW": -0.7, "spread": "0.47 eV (42%)"}, "reaction_energy_eV": {"r²SCAN+rVV10": -1.19, "rev-vdW-DF2": -0.71, "optB88-vdW": -0.77, "spread": "0.48 eV (40%)"}, "vibrations": "calculated", "log10_prefactor_per_second_at_250_C": 12.8, "notes_on_the_results": {"doubts": ["By r²SCAN+rVV10 at 250 °C its product mostly falls back, so its rate rests on the assumed further step, and would be higher if that is quicker, as when its parts move apart on the metal or one of them desorbs."]}}, "log10_rate_of_the_fastest_reaction_per_site_per_second": {"r²SCAN+rVV10": [0.0, -1.4, -3.1], "rev-vdW-DF2": [-4.6, -6.1, -7.0], "optB88-vdW": [-3.9, -5.5, -6.5], "spread": [4.6, 4.7, 3.9]}}, "SiO₂": {"cell": "1.45 nm², 101 atoms before the gas, 1×1 k-points and 540 eV", "whole_molecule": {"held_by": "2 bonds between its Hf and the face's O and 2 hydrogen bonds between its Cl and the face's H", "shortest_distances_Å": {"its Hf to the face's O": 2.32, "its Cl to the face's H": 2.36}, "its_most_stretched_bond": "Hf–Cl, by 6%", "bader_charge_of_the_bound_molecule_e": -0.04, "binding_energy_eV": {"r²SCAN+rVV10": -1.32, "rev-vdW-DF2": -1.03, "optB88-vdW": -1.28, "HSE06-D3(BJ)": -1.36, "ωB97M-V": -1.44, "spread": "0.41 eV (31%)"}, "vibrations": "calculated", "desorption": {"log10_prefactor_per_second_at_250_C": 17.4, "log10_rate_constant_per_second": {"r²SCAN+rVV10": [3.0, 5.7, 7.6], "rev-vdW-DF2": [6.4, 8.5, 9.9], "optB88-vdW": [3.5, 6.2, 8.0], "HSE06-D3(BJ)": [2.5, 5.4, 7.3], "ωB97M-V": [1.6, 4.6, 6.7], "spread": [4.8, 3.9, 3.2]}}}, "fastest_reaction_by_r²SCAN+rVV10_at_250_C": {"equation": "O–H* + HfCl₄ → O–HfCl₃* + HCl", "sort": "exchange of its Cl with the face's O–H", "lengths_at_its_top_Å": {"O–H, parting": 1.39, "H–Cl, forming": 1.43, "Hf–O, forming": 2.1}, "barrier_eV": {"r²SCAN+rVV10": 0.59, "rev-vdW-DF2": 0.57, "optB88-vdW": 0.59, "HSE06-D3(BJ)": 0.63, "ωB97M-V": 0.72, "spread": "0.15 eV (25%)"}, "top_eV": {"r²SCAN+rVV10": -0.73, "rev-vdW-DF2": -0.47, "optB88-vdW": -0.69, "HSE06-D3(BJ)": -0.73, "ωB97M-V": -0.72, "spread": "0.26 eV (36%)"}, "reaction_energy_with_the_by_product_in_the_gas_eV": {"r²SCAN+rVV10": -0.56, "rev-vdW-DF2": -0.43, "optB88-vdW": -0.59, "HSE06-D3(BJ)": -0.66, "ωB97M-V": -0.67, "spread": "0.24 eV (43%)"}, "desorption_barrier_of_the_by_product_eV": {"r²SCAN+rVV10": 0.5, "rev-vdW-DF2": 0.4, "optB88-vdW": 0.49, "HSE06-D3(BJ)": 0.43, "ωB97M-V": 0.49, "spread": "0.10 eV (20%)"}, "vibrations": "calculated", "log10_prefactor_per_second_at_250_C": 12.5}, "log10_rate_of_the_fastest_reaction_per_site_per_second": {"r²SCAN+rVV10": [4.2, 4.1, 4.0], "rev-vdW-DF2": [4.1, 3.7, 3.1], "optB88-vdW": [4.2, 4.1, 4.0], "HSE06-D3(BJ)": [4.2, 4.1, 4.0], "ωB97M-V": [4.1, 4.1, 4.0], "spread": [0.1, 0.4, 0.9]}}}, "inhibitor_on_the_clean_surfaces": {"Cu(111)": {"cell": "0.88 nm², 64 atoms before the gas, 4×4 k-points and 540 eV", "whole_molecule": {"held_by": "1 bond between its O and the face's Cu and 3 bonds between its C and the face's Cu", "shortest_distances_Å": {"its O to the face's Cu": 2.02, "its C to the face's Cu": 2.16}, "its_most_stretched_bond": "O–C, by 6%", "bader_charge_of_the_bound_molecule_e": -0.62, "binding_energy_eV": {"r²SCAN+rVV10": -1.09, "rev-vdW-DF2": -0.46, "optB88-vdW": -0.39, "spread": "0.70 eV (64%)"}, "vibrations": "calculated", "desorption": {"log10_prefactor_per_second_at_250_C": 17.9, "log10_rate_constant_per_second": {"r²SCAN+rVV10": [5.0, 7.5, 9.2], "rev-vdW-DF2": [12.6, "at once", "at once"], "optB88-vdW": ["at once", "at once", "at once"]}}}, "fastest_reaction_by_r²SCAN+rVV10_at_250_C": {"equation": "benzaldehyde → C₇H₅O* + H*, by C–H scission", "doubts": ["Some of these results are doubtful; see the notes after them."], "sort": "scission of one of its C–H bonds", "lengths_at_its_top_Å": {"C–H, parting": 1.62}, "bader_charge_of_the_gas's_atoms_at_its_end_e": -0.76, "barrier_eV": {"r²SCAN+rVV10": 1.07, "rev-vdW-DF2": 0.82, "optB88-vdW": 0.73, "spread": "0.34 eV (32%)"}, "top_eV": {"r²SCAN+rVV10": -0.02, "rev-vdW-DF2": 0.36, "optB88-vdW": 0.34, "spread": "0.38 eV"}, "reaction_energy_eV": {"r²SCAN+rVV10": -0.54, "rev-vdW-DF2": -0.04, "optB88-vdW": -0.05, "spread": "0.50 eV (93%)"}, "vibrations": "calculated", "log10_prefactor_per_second_at_250_C": 14.1, "notes_on_the_results": {"doubts": ["By r²SCAN+rVV10 at 250 °C its H could return within a second, so its rate holds only if that H is carried off."]}}, "log10_rate_of_the_fastest_reaction_per_site_per_second": {"r²SCAN+rVV10": [2.1, 2.3, 2.2], "rev-vdW-DF2": [-1.9, -1.3, -0.9], "optB88-vdW": [-1.7, -1.2, -0.8], "spread": [4.0, 3.6, 3.1]}}, "SiO₂": {"cell": "1.45 nm², 101 atoms before the gas, 1×1 k-points and 540 eV", "whole_molecule": {"held_by": "2 hydrogen bonds between its O and the face's H", "shortest_distances_Å": {"its O to the face's H": 1.7}, "bader_charge_of_the_bound_molecule_e": 0.08, "binding_energy_eV": {"r²SCAN+rVV10": -1.34, "rev-vdW-DF2": -1.26, "optB88-vdW": -1.52, "HSE06-D3(BJ)": -1.42, "ωB97M-V": -1.31, "spread": "0.26 eV (19%)"}, "vibrations": "calculated", "desorption": {"log10_prefactor_per_second_at_250_C": 18.5, "log10_rate_constant_per_second": {"r²SCAN+rVV10": [3.9, 6.7, 8.6], "rev-vdW-DF2": [4.7, 7.4, 9.2], "optB88-vdW": [1.6, 4.9, 7.1], "HSE06-D3(BJ)": [2.9, 5.9, 7.9], "ωB97M-V": [4.1, 6.9, 8.8], "spread": [3.1, 2.5, 2.1]}}}, "fastest_reaction_by_r²SCAN+rVV10_at_250_C": {"equation": "O–H* + benzaldehyde → O–(benzaldehyde·H)*", "doubts": ["Some of these results are doubtful; see the notes after them."], "sort": "addition of the face's O–H across its C=O bond", "lengths_at_its_top_Å": {"O–H, parting": 2.07, "H–O, forming": 0.98, "C–O, forming": 2.31}, "bader_charge_of_the_gas's_atoms_at_its_end_e": 0.05, "barrier_eV": {"r²SCAN+rVV10": 1.45, "rev-vdW-DF2": 1.34, "optB88-vdW": 1.35, "HSE06-D3(BJ)": 1.52, "ωB97M-V": 1.54, "spread": "0.20 eV (14%)"}, "top_eV": {"r²SCAN+rVV10": 0.11, "rev-vdW-DF2": 0.07, "optB88-vdW": -0.18, "HSE06-D3(BJ)": 0.1, "ωB97M-V": 0.23, "spread": "0.41 eV (373%)"}, "reaction_energy_eV": {"r²SCAN+rVV10": -0.96, "rev-vdW-DF2": -0.83, "optB88-vdW": -1.01, "HSE06-D3(BJ)": -1.09, "ωB97M-V": -1.03, "spread": "0.26 eV (27%)"}, "vibrations": "calculated", "log10_prefactor_per_second_at_250_C": 12.9, "notes_on_the_results": {"doubts": ["By r²SCAN+rVV10 at 250 °C its product mostly falls back, so its rate rests on the assumed further step, and would be higher if that is quicker.", "Its reaction energy is that of a lower form of the product, to which no way was calculated."]}}, "log10_rate_of_the_fastest_reaction_per_site_per_second": {"r²SCAN+rVV10": [-6.2, -6.5, -7.2], "rev-vdW-DF2": [-6.9, -7.7, -7.7], "optB88-vdW": [-7.7, -6.6, -6.4], "HSE06-D3(BJ)": [-5.9, -5.3, -6.6], "ωB97M-V": [-5.9, -5.8, -7.1], "spread": [1.8, 2.4, 1.3]}, "other_reactions": [{"equation": "benzaldehyde → C₇H₆O*, with new covalent bonds", "r²SCAN+rVV10": {"top_eV": 0.7, "reaction_energy_eV": -1.39}}]}}, "inhibitor_layers": {"Cu(111)": {"form": "a layer of C₇H₅O from benzaldehyde, held by C–Cu and O–Cu bonds (benzaldehyde → C₇H₅O* + ½ H₂)", "molecules_in_the_cell": 7, "molecules_per_nm2": 4.7, "height_Å": 6.6, "bonds_to_the_face": {"O–Cu": {"for_each_molecule": 1.1, "mean_Å": 2.08}, "C–Cu": {"for_each_molecule": 1.0, "mean_Å": 1.94}}, "share_of_the_face_hidden_from_above": 0.99, "widest_opening_from_above_Å": 0.3, "widest_opening_with_one_missing_Å": 2.8, "energy_of_adding_the_first_eV": {"r²SCAN+rVV10": -0.24, "rev-vdW-DF2": 0.1, "optB88-vdW": 0.03, "spread": "0.34 eV (142%)"}, "notes_on_the_results": {"doubts": ["By r²SCAN+rVV10 this form wouldn't be taken up in 100 s at 100 Pa and then stay for a second, between 100 and 300 °C, so the layer may not form.", "At 200 °C, with the inhibitor at 100 Pa and what it gives off at 0.1 Pa, this layer's free energy is about 0.8 eV a cell above that of the clean face, by r²SCAN+rVV10 and a lone molecule's thermal terms. So it would fill only with more of the inhibitor, or less of that gas."]}}, "SiO₂": {"form": "a layer of C₇H₇O from benzaldehyde, held by C–O bonds, in place of some of the face's H (benzaldehyde + H* → C₇H₇O*)", "molecules_in_the_cell": 5, "molecules_per_nm2": 3.4, "height_Å": 5.0, "bonds_to_the_face": {"C–O": {"for_each_molecule": 1.0, "mean_Å": 1.44}}, "hydrogen_bonds": {"its O–H to the face's O": {"for_each_molecule": 0.4, "mean_Å": 1.98}}, "share_of_the_face_hidden_from_above": 0.85, "widest_opening_from_above_Å": 2.9, "widest_opening_with_one_missing_Å": 3.8, "face's_protons_left_in_the_cell": {"O–H": 1}, "energy_of_adding_the_first_eV": {"r²SCAN+rVV10": -0.96, "rev-vdW-DF2": -0.82, "optB88-vdW": -1.01, "HSE06-D3(BJ)": -1.09, "ωB97M-V": -1.03, "spread": "0.27 eV (28%)"}, "notes_on_the_results": {"doubts": ["By r²SCAN+rVV10 this form wouldn't be taken up in 100 s at 100 Pa and then stay for a second, between 100 and 300 °C, so the layer may not form."]}}}, "precursor_on_a_full_layer": {"Cu(111)": "It wasn't calculated, since this layer isn't shown to stay at any of these temperatures, by any of the methods.", "SiO₂": "It wasn't calculated, since this layer isn't shown to stay at any of these temperatures, by any of the methods."}, "precursor_on_a_layer_with_one_molecule_missing": {"Cu(111)": "It wasn't calculated, since this layer isn't shown to stay at any of these temperatures, by any of the methods.", "SiO₂": "It wasn't calculated, since this layer isn't shown to stay at any of these temperatures, by any of the methods."}, "comparison": {"about": "These are calculated steps on ideal slabs, and no forecast of whether or where a film grows, even where the methods agree. A rule that we built on such steps called 22 of 50 published cases of selective deposition rightly (44%), where always saying “no selectivity” gets 25. What follows comes from the same states as the rates above. The precursor's uptake is how often an empty site gains it for at least a second. Where the bound molecule stays that long, every collision is assumed to count, less any that a calculated saddle before that state turns back. Otherwise it's the collisions times the chance of its likeliest reaction that leaves its central atom there. It has a range where a product can fall back or carry that atom off, or where the whole molecule, if it ignored its neighbours, would fill most sites but leaves within a second, as the further step that uses that state up takes a second or no time. Where r²SCAN+rVV10 has a by-product leave within that second, its calculated exit is the further step, and gives no range. By our own criterion the inhibitor stays where a lone molecule takes the layer's form within 100 s at 100 Pa, and then can't return to the gas within a second. A form that loses an H to a metal, or an acidic one to a bare metallic nitride's N or a metal's adsorbed O (whose hop to the metal is assumed), stays instead unless it's over 0.2 eV uphill in free energy, with that H adsorbed or gone as H₂ at 0.1 Pa, and always where we lack the H's energy. The layer is then taken to be complete, unless heat removes one of its molecules, or takes one over the top of a scission on a metal (other than a β hydrogen's), within a second, which may only thin it, and the precursor then has no rate. Nor has it where a form that wouldn't last crosses such a top, or loses one of two fragments other than H, sooner than it returns to the gas. Otherwise, where no form stays the surface is taken to be clean, though a few molecules may still break there, and where only another form does, whose layer wasn't calculated, the precursor has no rate. A layer is full by our own cut-off on what a further molecule gains, and a missing molecule's site is as it was before the inhibitor came. Further bonds, cross-links and reactions of a molecule's leftover ligands are left out, and only a few sorts of loss were searched. A form that has given off a by-product is assumed not to return, though on a hydroxylated oxide it might, by taking a neighbouring OH's proton.", "the_inhibitor's_fate": {"Cu(111)": {"r²SCAN+rVV10": ["doesn't stay", "doesn't stay", "doesn't stay"], "rev-vdW-DF2": ["doesn't stay", "doesn't stay", "doesn't stay"], "optB88-vdW": ["doesn't stay", "doesn't stay", "doesn't stay"]}, "SiO₂": {"r²SCAN+rVV10": ["doesn't stay", "doesn't stay", "doesn't stay"], "rev-vdW-DF2": ["doesn't stay", "doesn't stay", "doesn't stay"], "optB88-vdW": ["doesn't stay", "doesn't stay", "doesn't stay"], "HSE06-D3(BJ)": ["reacts too slowly to stay", "doesn't stay", "doesn't stay"], "ωB97M-V": ["reacts too slowly to stay", "doesn't stay", "doesn't stay"]}}, "log10_of_the_precursor's_uptake_on_Cu(111)_over_that_on_SiO₂": {"without the inhibitor": {"r²SCAN+rVV10": ["-3.0 to 0.0", "-5.5 to 0.0", "-7.1 to 0.0"], "rev-vdW-DF2": ["-8.7 to 0.1", "-9.8 to 0.4", "-10.1 to 0.9"], "optB88-vdW": ["-8.1 to 0.0", "-9.6 to 0.0", "-10.5 to 0.0"], "spread": [5.7, 4.3, 3.4]}}, "at_250_C": {"the inhibitor": "By r²SCAN+rVV10, on Cu(111) the inhibitor doesn't stay, and on SiO₂ it doesn't stay.", "without the inhibitor": "By r²SCAN+rVV10, on Cu(111) the precursor is taken up by reacting (HfCl₄ → HfCl₃* + Cl*), at about 10^-1 s⁻¹, or at about 10^4 s⁻¹ if that product, which can fall back, is used up at once. On SiO₂ the precursor is taken up by reacting (O–H* + HfCl₄ → O–HfCl₃* + HCl), at about 10^4 s⁻¹. Its calculated uptake is left undecided between the two by all 3 methods."}}, "run_times": {"about": "Measured hours of all the calculations that this pair draws on, most of which other records share. A card is a GPU.", "programs": ["dft", "dft", "PET-MAD-S 1.6.0", "simple-dftd3 1.7"], "r²SCAN+rVV10": {"core_hours": 488.19}, "rev-vdW-DF2": {"core_hours": 61.94}, "optB88-vdW": {"core_hours": 60.85}, "HSE06-D3(BJ)": {"core_hours": 0.29, "card_hours": 0.1}, "ωB97M-V": {"core_hours": 1.07, "card_hours": 0.2}, "searches, and other runs": {"core_hours": 231.34, "card_hours": 0.14}}}